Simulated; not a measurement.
{"formula": "Ti3Ir2Zn2", "space_group": "Cmmm", "property": "orbital make-up of the electronic states", "method": {"name": "r²SCAN, with Löwdin's projections of the states", "program": "our DFT code", "known_error": "In our tests on 61 crystals, our DFT code and VASP agreed within 0.05 eV on a centre and 1 point on a share nine times in ten, but another choice of orbitals often changes a share by 10 to 60% of itself, and typically moves a centre by 0.1 eV, or by 0.3 for an early metal's d and 0.7 for a metal's p."}, "notes": ["Our DFT code projects the states on free atoms' orbitals, made orthogonal by Löwdin's method, and our own script averages over energy, so counts and shares are approximate.", "A shell's centre is the mean energy of the middle 80% of its filled states, over all its element's atoms, and its marks are the means around their 10% and 90% points. Its count includes its share of the bonds, so a formally empty shell has one too.", "In our tests against measurement (in arXiv:1505.05245 and arXiv:2007.11150), r²SCAN put the d states of Zn and Cd 1.6 to 3.2 eV too high.", "Energies are from the Fermi level, and states are counted down to −12 eV, or −17 for Ti 3d and Zn 3d. A shell may have gaps between its marks, so its centre is a mean and needn't be a level. Weight in a distant band can pull a mark far out, and the centre too.", "Densities of states are of both spins, and are converged to about 5%, except beside narrow peaks and in dips. Those at the Fermi level are averaged over about 0.1 eV, so beside a steep edge they take in its tail.", "The rest of the states lies in shells that aren't named, such as most elements' outer s, or in no orbital, as between the atoms. Most metals' empty p shells aren't projected on, so their neighbours' counts and shares take in part of that weight.", "These states are calculated without spin–orbit coupling, which would split Ir 5d.", "The remaining notes are on the crystal's structure and ground state.", "r²SCAN can give a metal moments that are too large, or that the real one lacks, and can choose the wrong order."], "values": {"filled_shells": {"Ti 3d": {"electrons_per_atom": 3.0, "centre_eV": -1.97, "lower_mark_eV": -4.8, "upper_mark_eV": -0.2}, "Ir 5d": {"electrons_per_atom": 8.0, "centre_eV": -3.16, "lower_mark_eV": -4.8, "upper_mark_eV": -1.3}, "Zn 3d": {"electrons_per_atom": 9.9, "centre_eV": -7.54, "lower_mark_eV": -8.1, "upper_mark_eV": -6.9}}, "states_at_the_fermi_level_per_eV_per_atom": 0.66, "mean_states_per_eV_per_atom_in_ranges_from_the_fermi_level": {"−1.5 to 0 eV": 0.77, "−0.3 to 0 eV": 0.78, "0 to 0.3 eV": 0.64, "0 to 1.5 eV": 0.71}, "shares_at_the_fermi_level_percent": {"Ti 3d": 68, "Ir 5d": 14, "Zn 3d": 1, "the rest": 18}, "states_at_the_fermi_level_per_eV_per_atom_of_its_element": {"Ti 3d": 1.04, "Ir 5d": 0.31, "Zn 3d": 0.014}}, "structure": {"cell": {"a": 3.845, "b": 18.792, "c": 2.881}, "sites": [["Ti", "2a", 0, 0, 0], ["Ti", "4i", 0, 0.1438, 0], ["Ir", "4j", 0, 0.4247, 0.5], ["Zn", "4j", 0, 0.286, 0.5]], "relaxed_in": "r²SCAN", "starting_structure": "a calculated one from the Alexandria database"}, "ground_state": {"method": "r²SCAN", "program": "our DFT code", "energy_above_hull_meV_per_atom": 96, "magnetic_order": "antiferromagnetic"}, "notes_on_the_results": {"notes": ["Within 1.5 eV of the Fermi level the density of states, per eV and atom and averaged over about 0.1 eV, is highest (1.09) at the upper end of that range. Within 1.5 eV of the Fermi level it is lowest (0.56) at +0.55 eV."]}, "run_times": {"this_property": ["Our DFT code, r²SCAN single point with density of states (14 atoms, 240 k-points, 1,449-point k-mesh for the density of states, spin-polarised): 2.0 min on 16 vCPUs (Intel Xeon)."]}}